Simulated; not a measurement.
{"formula": "KMnSbSe3", "space_group": "P2_1/m", "property": "relaxed structure and formation energy", "method": {"name": "r²SCAN+rVV10", "program": "dft"}, "notes": ["A learned potential took the relaxation's first steps, and DFT finished it. No distortion of lower symmetry was looked for, except any that an order of spins or orbitals brings, so the crystal may be unstable against one.", "The values with spin–orbit coupling rest on a further run, with no atom moved and the spins started along c. All the others leave it out.", "The hull is built from a list of measured and predicted phases of these elements, in the same method. Most of those were relaxed by a learned potential and then loosely by DFT, which in a few left the potential's cell as it was.", "In our tests the cohesive energies of 22 transition metals missed by 0.4 eV per atom on average, and a compound carries its elements' errors in proportion.", "A label such as Se1 counts that element's sites, in the structure's order.", "Our list of phases has no other structure of this formula, so none was compared.", "Its gap is called direct or indirect in the zone of the magnetic cell, which is twice as large as the crystal's primitive cell and folds its bands.", "Without a U, the gap in r²SCAN+rVV10 of a compound with moments on an open d shell can be several times too narrow.", "r²SCAN+rVV10 can choose the wrong magnetic order, or give one to a crystal that really has none."], "values": {"formation_energy_eV_per_atom": -0.837, "energy_above_hull_meV_per_atom": 16, "cohesive_energy_eV_per_atom": 3.38, "band_gap_eV": 1.51, "gap_is_direct": false, "least_direct_gap_eV": 1.54, "density_g_per_cm3": 4.23, "volume_Å3_per_atom": 29.6, "magnetic_order": "antiferromagnetic", "kind_of_order_is_decided_in_this_method": true, "net_moment_μB_per_formula_unit": 0.0, "formation_energy_with_spin_orbit_eV_per_atom": -0.832, "band_gap_with_spin_orbit_eV": 1.42, "dimensions_of_bonding": 3, "is_polar": false, "nearest_neighbours_Å": {"Mn–Se": 2.51, "Sb–Se": 2.61, "K–Se": 3.31}, "neighbours": {"K": "7 Se at 3.31 to 3.45 Å", "Mn": "4 Se (1 at 2.51, 1 at 2.53 and 2 at 2.54 Å) and 2 Mn at 2.98 Å [MnSe₄ tetrahedron]", "Sb": "6 Se (5 at 2.61 to 2.96 and 1 at 3.42 Å)", "Se1": "1 Mn at 2.53 Å, 2 Sb at 2.85 Å and 3 K (1 at 3.33 and 2 at 3.45 Å)", "Se2": "3 Sb (1 at 2.61 and 2 at 2.96 Å) and 2 K at 3.31 Å", "Se3": "3 Mn (1 at 2.51 and 2 at 2.54 Å), 2 K at 3.41 Å and 1 Sb at 3.42 Å"}, "shortest_distances_of_other_pairs_Å": {"Mn–Sb": 3.7, "K–Mn": 3.89, "Sb–Sb": 3.98}, "lowest_mixture_of_other_formulas": [{"formula": "K2Sb4Se7", "space_group": "C2/c", "share_of_atoms": 0.542, "formation_energy_eV_per_atom": -0.616, "structure_is_by_analogy": true}, {"formula": "K2Mn3Se4", "space_group": "Ibam", "share_of_atoms": 0.375, "formation_energy_eV_per_atom": -1.179, "structure_is_by_analogy": true}, {"formula": "MnSe", "space_group": "P6_3/mmc", "share_of_atoms": 0.083, "formation_energy_eV_per_atom": -0.93, "structure_is_from": "the Materials Project"}], "energy_above_that_mixture_meV_per_atom": 16}, "structure": {"cell": {"a": 9.173, "b": 4.139, "c": 9.617, "beta": 103.37}, "sites": [["K", "2e", 0.1795, 0.25, 0.2221], ["Mn", "2e", 0.0845, 0.25, 0.5977], ["Sb", "2e", 0.6585, 0.25, 0.1334], ["Se", "2e", 0.1283, 0.25, 0.8675], ["Se", "2e", 0.5688, 0.25, 0.8554], ["Se", "2e", 0.8076, 0.25, 0.4939]], "relaxed_in": "r²SCAN+rVV10", "before_relaxation": {"source": "a calculated one from the Alexandria database", "space_group": "P2_1/m", "cell": {"a": 9.395, "b": 4.221, "c": 9.82, "beta": 103.93}, "sites": [["K", "2e", 0.1821, 0.25, 0.2257], ["Mn", "2e", 0.0928, 0.25, 0.6057], ["Sb", "2e", 0.656, 0.25, 0.1344], ["Se", "2e", 0.1351, 0.25, 0.8691], ["Se", "2e", 0.5656, 0.25, 0.8577], ["Se", "2e", 0.8115, 0.25, 0.4934]]}}, "notes_on_the_results": {"notes": ["Through its 4 Se, Mn shares edges with 2 Mn and 2 Sb, and corners with 2 Mn (Mn–Se–Mn 109°) and 1 Sb. Through its 6 Se, Sb shares edges with 2 Mn and 4 Sb, and a corner with 1 Mn. That count leaves out K.", "The formation energy is relative to bcc K, antiferromagnetic δ-Mn (lower in r²SCAN+rVV10 than its usual form), rhombohedral Sb and trigonal Se."], "on_the_method": {"known_error": "On compounds with a large volume per atom in our tests, it missed measured formation enthalpies by 0.06 eV per atom and volumes by 1.7% on average. Its competing phases and elements may have used any of our builds. Put on one zero, their energies agreed within 0.13 meV per atom in nine of ten, but about one magnetic run in fifty ended in another state."}}, "run_times": {"relaxation_and_ground_state": ["The learned potential PET-OMat, first guess at the structure, which DFT may not use (12 atoms): 11 s on 4 vCPUs (AMD EPYC).", "r²SCAN+rVV10 single point (12 atoms, 24 k-points, spin-polarised): 28 s on 4 vCPUs (Intel Xeon).", "r²SCAN+rVV10 single point, 14 runs (spin-polarised): from 10 s (12 atoms, 60 k-points, light settings) to 39 s (24 atoms, 60 k-points) on 16 vCPUs (Intel Xeon), summing to 4.3 min.", "r²SCAN+rVV10 relaxation, 2 runs (spin-polarised): 25 s (24 atoms, 12 k-points, 8 steps) and 31 s (12 atoms, 48 k-points, 9 steps) on 16 vCPUs (Intel Xeon).", "r²SCAN+rVV10 single point with band energies, 3 runs (24 atoms, spin-polarised): from 30 s (15 k-points, bands at 13 k-points) to 2.4 min (60 k-points, bands at 63 k-points) on 16 vCPUs (Intel Xeon), summing to 3.7 min.", "r²SCAN+rVV10+SOC single point with band energies (24 atoms, 15 k-points, bands at 13 k-points): 1.7 min on 16 vCPUs (Intel Xeon).", "Together these used 2.9 vCPU-hours."]}}